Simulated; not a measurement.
{"property": "migration barrier, by several methods", "host": "ZnO", "host_structure": "wurtzite", "defect": "interstitial K", "charge": 1, "unpaired_electrons": 0, "definition": "The highest point of the lowest path that was found on which the guest can travel without end in at least one direction, counted from the defect's lowest form (a form is a relaxed local minimum), at a fixed charge and spin. As for diffusion in equilibrium, the path needn't pass through that form, though a guest that starts there has to get out of it first. The guest may take a host atom's site while that atom stays beside it (within 3.3 Å for the lowest form, unless the path has a lower one, and about 4.7 Å on the way, or 0.3 Å more in the larger cell). It leaves out the energy to form the defect, and any trapping at others. That path is r²SCAN's, for travel within the (0 0 1) plane. Only this charge was tried. It needn't be the stable one at a given Fermi level.", "in_every_method": "The structures are r²SCAN's, in fixed supercells on the host's r²SCAN lattice, and the other methods' values are at those. A method shares the doubts of those that it builds on. There is no zero-point, thermal or spin–orbit term, and the two functionals have no added dispersion term. The values are for supercells with no spin polarisation, and a state with opposite moments on two parts of the defect can be lower. A charged cell has a uniform background, and no correction, which would nearly cancel in a barrier.", "check_against_measurements": "The only measured barriers of interstitials in oxides were of H, Li and He in TiO₂, SnO₂ and In₂O₃. The methods agreed far better with each other than with those. The search can miss a lower form or path, which no later method would mend, and a measured barrier can include trapping or be along a harder direction.", "methods": [{"method": "r²SCAN", "program": "dft", "how": "Plane-wave PAW DFT, on the host's r²SCAN lattice, with the supercell fixed and all atoms free. Forms were relaxed from many starts and joined by climbing-image elastic bands, in r²SCAN at 420 eV, in 96 sites with one mean-value k-point. The search then went on from its low forms and hops in 300 sites with one mean-value k-point. In all it took 87 relaxations and 60 bands in r²SCAN. r²SCAN's barrier is from single points on the deciding structures, at 520 eV with 2×2×2 k-points. Those runs were made earlier, and aren't among the times below.", "known_error": "It missed 5 measured barriers in oxides by 0.42 eV on average (at worst 1.16 too low).", "barrier_eV": 0.37}, {"method": "HSE06", "program": "dft", "how": "r²SCAN's value, plus the change from r²SCAN to HSE06 in self-consistent single points, in 96 sites at 520 eV with one mean-value k-point.", "known_error": "It missed 5 measured barriers in oxides by 0.44 eV on average (at worst 1.17 too low).", "barrier_eV": 0.35}, {"method": "RPA+ on r²SCAN's orbitals", "program": "dft", "how": "r²SCAN's value, plus the change from r²SCAN to exact exchange with random-phase correlation and a local short-range correction, evaluated once on r²SCAN's orbitals. That is for the whole cell of 96 sites at 500 eV, without the cores' correlation, at the one k-point (½, ½, 0).", "known_error": "It missed 5 measured barriers in oxides by 0.47 eV on average (at worst 1.16 too low). Another k-point moved its change by up to 0.24 eV in a test with a small gap, and by 0.03 or less in four others.", "barrier_eV": 0.41, "each_run_with_its_scf": ["32.4 minutes on 32 vCPUs, with 26 GiB", "31.2 minutes on 32 vCPUs, with 27 GiB"]}, {"method": "RPA+ on HSE06's orbitals", "program": "dft", "how": "HSE06's value, plus the change from HSE06 to exact exchange with random-phase correlation and a local short-range correction, evaluated once on HSE06's orbitals. That is for the whole cell of 96 sites at 500 eV, without the cores' correlation, at the one k-point (½, ½, 0).", "known_error": "It missed 5 measured barriers in oxides by 0.47 eV on average (at worst 1.16 too low). Other k-points moved its change by up to 0.05 eV in five hops in Si and Ge.", "barrier_eV": 0.4, "each_run_with_its_scf": ["39.9 minutes on 32 vCPUs, with 35 GiB", "37.0 minutes on 32 vCPUs, with 35 GiB"]}, {"method": "CCSD(T) embedded in RPA+", "program": "dft", "how": "The value in RPA+ on HSE06's orbitals, plus the change when coupled cluster with singles, doubles and perturbative triples replaces it for 92 electrons on and around 1 K, 2 Zn and 8 O, in the same cell and at the same k-point. It keeps about 8 to 11 virtual natural orbitals for each occupied one, with an MP2 correction for more. The rest of the crystal stays in RPA+.", "known_error": "It missed 5 measured barriers in oxides by 0.46 eV on average (at worst 1.13 too low). A larger region or more virtual orbitals moved it by up to 0.03 eV in five simple closed-shell hops.", "barrier_eV": 0.41, "each_run_with_its_scf_and_rpa": ["168.6 minutes on 60 vCPUs, with 74 GiB", "138.9 minutes on 60 vCPUs, with 74 GiB"]}], "warnings_in_those_runs": {"correlation_precision": "With these settings, the correlated method runs partly below double precision."}, "structures": {"about": "r²SCAN's places in the smaller cell, in Å, of the atoms near the change, at the minimum and then at the saddle, where like atoms are paired by nearness. The saddle needn't lie beside the minimum, so the arrows needn't show a single hop, and an atom's periodic image may be nearer to the guest than the place that is shown. A star marks CCSD(T)'s region.", "unit_cell_ang": [[3.235, 0.0, 0.0], [-1.618, 2.802, 0.0], [0.0, 0.0, 5.211]], "supercell_ang": [[0.0, 0.0, 10.422], [0.0, 11.207, 0.0], [-9.705, -5.603, 0.0]], "atoms": ["K* 0.00 0.00 0.00 → -0.40 -0.02 -0.01", "Zn* -2.53 -0.53 -1.07 → -2.52 -0.53 -1.74", "O* -4.14 -1.42 -1.62 → -4.17 -1.45 -1.70", "O* -2.41 1.39 -1.54 → -2.39 1.40 -1.61", "O* -0.89 -1.40 -1.85 → -0.83 -1.47 -1.95", "O* -2.36 -0.51 0.98 → -2.40 -0.51 1.31", "O* 0.78 -0.45 2.09 → 0.76 -0.47 1.98", "O* -2.56 -0.40 -4.19 → -2.55 -0.41 -4.10", "Zn* 0.85 -0.49 -2.27 → 0.90 -0.51 -2.17", "O* 0.77 1.47 -1.85 → 0.77 1.43 -1.78", "O* -0.74 2.30 0.98 → -0.78 2.32 0.99", "Zn -0.95 -1.53 2.03 → -0.94 -1.55 2.12", "Zn 0.85 1.59 2.03 → 0.84 1.54 1.93", "Zn -0.81 2.45 -1.07 → -0.80 2.47 -1.06", "Zn -4.13 -1.42 -3.59 → -4.20 -1.47 -3.71", "Zn -2.48 1.43 -3.52 → -2.47 1.52 -3.63", "Zn -0.98 -1.48 -3.91 → -0.87 -1.48 -4.04", "Zn -2.43 1.40 1.58 → -2.46 1.40 1.68", "Zn -0.84 -3.19 -1.01 → -0.83 -3.21 -1.00", "Zn -4.10 -3.27 -0.97 → -4.10 -3.27 -0.96", "Zn -4.05 -1.39 1.59 → -4.06 -1.39 1.64", "Zn -5.72 -0.44 -0.98 → -5.70 -0.46 -0.97", "Zn -4.06 2.34 -0.97 → -4.03 2.32 -0.96"]}, "run_times": ["r²SCAN single point, in the DFT code, 2 runs (97 atoms): 9 to 12 s each on 16 vCPUs (AMD EPYC).", "HSE06 single point, in the DFT code, 2 runs (97 atoms): 61 to 63 s each on 16 vCPUs (AMD EPYC).", "RPA+ single point on r²SCAN's orbitals, in the DFT code, 2 runs (97 atoms): 1,875 to 1,948 s each on 32 vCPUs (AMD EPYC).", "RPA+ single point on HSE06's orbitals, in the DFT code, 2 runs (97 atoms): 2,224 to 2,394 s each on 32 vCPUs (AMD EPYC).", "CCSD(T) within RPA+ single point on HSE06's orbitals, in the DFT code, 2 runs (97 atoms): 8,333 to 10,115 s each on 60 vCPUs (Intel Xeon)."]}